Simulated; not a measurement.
{"formula": "Mg2In8Bi", "space_group": "P4/mmm", "property": "plasma frequency and Fermi velocity", "method": {"name": "r²SCAN", "program": "The DFT code and BoltzTraP2 26.3.1", "known_error": "In our tests on 28 metals, its plasma frequencies missed the measured ones by 13% in the median and were mostly too high, most of all in the magnets Fe and FeSn, at 1.7 and 2.6 times the measured."}, "notes": ["BoltzTraP2 interpolated the bands from 1200 irreducible k-points. The sums over the Fermi surface are at 300 K, without spin–orbit coupling. The plasma frequency is Drude's, unscreened. All electrons are taken to have one mean free path λ, which isn't calculated. Correlations that make electrons heavier are left out."], "values": {"plasma_frequency_eV": 6.62, "rms_fermi_velocity_1e5_m_per_s": 10.7, "resistivity_times_mean_free_path_1e-16_ohm_m2": 12.6, "lowest_plasma_frequency_eV": 6.59, "highest_plasma_frequency_eV": 6.67, "resistivity_times_mean_free_path_along_best_axis_1e-16_ohm_m2": 12.0, "resistivity_times_mean_free_path_along_worst_axis_1e-16_ohm_m2": 13.0}, "structure": {"cell": {"a": 4.588, "c": 13.797}, "sites": [["Mg", "2g", 0, 0, 0.3375], ["In", "2e", 0, 0.5, 0.5], ["In", "2h", 0.5, 0.5, 0.332], ["In", "4i", 0, 0.5, 0.1681], ["Bi", "1a", 0, 0, 0]], "relaxed_in": "r²SCAN", "starting_structure": "a calculated one from the Alexandria database"}, "ground_state": {"method": "r²SCAN", "program": "dft", "energy_above_hull_meV_per_atom": 76, "magnetic_order": "none"}, "notes_on_the_results": {"notes": ["The plasma frequency is 6.59 eV in the ab plane and 6.67 along c, with a root mean square of 6.62. On their own k-mesh, these sums have 0.39 states per eV and atom at the Fermi level.", "The resistivity times λ is 13.0 × 10⁻¹⁶ Ω m² in the ab plane and 12.0 along c, with a harmonic mean of 12.6."]}, "run_times": {"this_property": ["r²SCAN single point with band energies (11 atoms, 144 k-points, bands at 40 k-points): 21 s on 4 vCPUs (AMD EPYC).", "r²SCAN single point with band energies, 8 runs (11 atoms, 144 k-points): from 10 s (bands at 84 k-points) to 40 s (bands at 1,200 k-points) on 16 vCPUs (AMD EPYC), summing to 3.3 min.", "BoltzTraP2, band interpolation and Boltzmann transport, 5 runs (11 atoms): from 9 s (10 bands, 40 irreducible k-points) to 23 s (10 bands, 1,200 irreducible k-points) on 4 vCPUs (AMD EPYC), summing to 77 s.", "Together these used 59 vCPU-minutes."]}}